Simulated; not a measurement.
{"formula": "Ba3Ta2O8", "space_group": "R-3m", "property": "band gap under pressure", "method": {"name": "r²SCAN, from cells of slightly less and more volume with the shape and atoms relaxed, at 0 K", "program": "dft", "known_error": "In our tests of r²SCAN on nine mostly stiff crystals without moments, the gap's dE/d ln V was on average 1.0 eV from the measured one and its dE/dP 7 meV per GPa, though a soft crystal's error per GPa can be many times that."}, "notes": ["The slopes leave out spin–orbit coupling, which can change them.", "The remaining notes are on the crystal's structure and ground state.", "In a wide-gap oxide of Ti, V, Nb, Ta, Mo or W, the gap in r²SCAN is typically 0 to 15% below the measured edge of absorption, by our tests."], "caution": "Some of these results are doubtful; see the notes after them.", "structure": {"cell": {"a": 6.073, "c": 21.344}, "sites": [["Ba", "3a", 0, 0, 0], ["Ba", "6c", 0, 0, 0.199], ["Ta", "6c", 0, 0, 0.4055], ["O", "6c", 0, 0, 0.3193], ["O", "18h", 0.1662, 0.8338, 0.5656]], "relaxed_in": "r²SCAN", "starting_structure": "a calculated one, made by putting other elements into a structure from the Materials Project or the Crystallography Open Database and relaxing it with the learned potential PET-OMat"}, "values": {"gap_slope_with_pressure_meV_per_GPa": null, "gap_slope_with_log_volume_eV": null, "least_direct_gap_slope_with_log_volume_eV": -3.58, "hydrostatic_bulk_modulus_GPa": 70.6}, "ground_state": {"method": "r²SCAN", "program": "dft", "energy_above_hull_meV_per_atom": 51, "band_gap_eV": 5.22, "band_gap_with_spin_orbit_eV": 5.21, "magnetic_order": "none"}, "notes_on_the_results": {"notes": ["With 2% less and more volume (steps of 0.02 in ln V), and the shape and atoms relaxed, the pressure changes by +1.48 and −1.34 GPa, which is a bulk modulus of 70.6 GPa. Each 1% of volume changes a by 0.46% and c by 0.08%.", "The r²SCAN gap changes by +69 meV when squeezed and by −81 meV when stretched. Those make no single slope, as the top of the valence bands moves to another k-point when stretched. The squeezed side alone gives a dE/d ln V of −3.45 eV and the stretched side −4.05, and neither counts as a result.", "The least direct gap changes by +71 meV when squeezed and by −72 meV when stretched, so its dE/d ln V is −3.58 eV and its dE/dP is 50.7 meV per GPa."]}, "run_times": {"this_property": ["r²SCAN relaxation in a fixed cell, 3 runs (13 atoms, 196 k-points): from 10 s (1 step) to 32 s (6 steps) on 4 vCPUs (Intel Xeon 6975P-C), summing to 68 s.", "r²SCAN relaxation in a fixed cell, 2 runs (13 atoms, 196 k-points): 4 s (1 step) and 8 s (3 steps) on 16 vCPUs (AMD EPYC).", "r²SCAN single point with band energies, 3 runs (13 atoms, 50 k-points): from 10 s (bands at 27 k-points) to 10 s (bands at 26 k-points) on 4 vCPUs (AMD EPYC), summing to 30 s.", "Together these used 9.7 vCPU-minutes."]}}